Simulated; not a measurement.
{"material": "Fm-3m Co₂FeSi(100) on P4/nmm ZrSiSe(001)", "family": "joints between two conductors", "design": {"substrate": "ZrSiSe", "film": "Co2FeSi", "fit": 1}, "method": "One abrupt interface between two stoichiometric slabs in vacuum, at 0 K, with the film strained to the substrate. Indices are on the axes of each space group's standard setting. Each crystal was relaxed beforehand in r²SCAN+rVV10 in VASP. The learned potential PET-MAD ranked its faces and endings, and with D3 chose the arrangement, and but for magnetic metals and some other magnets set the film's thinning and inner displacements and each slab's far face, which DFT holds as they are. r²SCAN+rVV10 in our DFT code (PAW, 480 eV, dipole correction) relaxed up to 6 Å on each side of the interface, and the same atoms of each slab alone, for up to three pairs of endings. The values are those of the pair with the highest work of separation less the cost of its two cuts, which is the potential's less what the bare slabs gain in DFT.", "check_against_measurements": {"summary": "The works were compared with published values for 30 pairs. The 6 pairs of solid elements, whose values rest on estimated surface energies, were 0.27 J/m² off (root mean square), but the 24 of a metal on a carbide, nitride or boride, mostly measured as liquid drops and then raised by 28% (the median by which the solid metals' calculated surface energies exceed their liquids' measured surface tensions), were 1.3 J/m² too high on average, and their differences hardly beat predicting none (1.15 against 1.26 J/m²). The work functions of 41 faces, nearly all of elements, were 0.31 eV off, and 0.11 eV too low on average. Works between other compounds, and the distance, are unchecked. About a fifth of the library was added after this comparison: most of its magnets, ordered alloys and semimetals, every crystal of over 24 atoms, and those with Pr, Nd or a noble gas.", "properties": {"work of separation": {"bar": "missed, with an error in a change of 1.18 J/m², against a bar of 0.45 and 1.44 for predicting no change", "least_change_taken_as_resolved": "1.45 J/m²"}, "contact potential": {"bar": "missed, with an error in a change of 0.41 eV, against a bar of 0.30 and 0.82 for predicting no change", "least_change_taken_as_resolved": "0.45 eV"}}}, "warnings": ["r²SCAN often makes a magnetic metal's moments too large, as it may Co₂FeSi's.", "Nothing tests how far the two crystals would react in time, or whether this interface could be grown. Other faces, endings or oxygen contents can give very different values."], "caution": "Some of these results are doubtful; see the notes after them.", "substrate": {"formula": "ZrSiSe", "space_group": "P4/nmm", "lattice_lengths_A": [3.61, 3.61, 8.538], "face": "(001)", "cells_in_the_ending": 1, "outer_planes_before_relaxing": "Se, Zr at 1.0 Å", "on_the_relaxed_bare_face": "each element's outermost atom lies at a depth of 0.0 Å for Se, 1.1 Å for Zr and 3.3 Å for Si", "bare_work_function_eV": 4.9}, "film": {"formula": "Co2FeSi", "space_group": "Fm-3m", "lattice_lengths_A": [5.587, 5.587, 5.587], "face": "(100)", "cells_in_the_ending": 1, "outer_planes_before_relaxing": "Co₂, FeSi at 1.4 Å, Co₂ at 2.8 Å", "on_the_relaxed_bare_face": "each element's outermost atom lies at a depth of 0.0 Å for Co, 1.2 Å for Si and 1.2 Å for Fe", "note": "The lattice lengths are the unstrained crystal's, and the bare levels the strained film's.", "bare_work_function_eV": 4.27}, "fit": "4 cells of Co₂FeSi(100) on 5 of ZrSiSe(001), with [01-1] along [120], in 65.1 Å² and 140 atoms; the film is strained by +2.1% and +2.1% in the plane and −2.4% along its normal", "values": {"work_of_separation_J_per_m2": 1.83, "shortest_distance_across_A": 2.26, "contact_potential_eV": -0.63}, "standard_errors": {}, "definitions": {"work_of_separation_J_per_m2": "The energy to part the interface into two relaxed slabs, with the film still strained.", "shortest_distance_across_A": "The shortest distance between an atom of the substrate and one of the film.", "contact_potential_eV": "The film's work function less the substrate's, on the bare faces that join."}, "search": ["the learned potential PET-MAD, with D3's dispersion, relaxed 32 placings of 2 pairs of endings, and has a work of separation of 1.73 J/m² for this one", "ZrSiSe ends, before relaxing and in one cell of its face, in Se, Zr at 1.0 Å", "Co₂FeSi ends, before relaxing and in one cell of its face, in Co₂, FeSi at 1.4 Å, Co₂ at 2.8 Å", "the potential has no spin, and was given Ni in place of Co and Cr in place of Fe", "in the search, magnetic Co₂FeSi kept its bulk's structure throughout"], "other_endings": ["in the same DFT with Co₂FeSi ending in FeSi, Co₂ at 1.4 Å, FeSi at 2.8 Å, which ranks 1.00 J/m² behind: contact potential −0.77 eV and work of separation 1.04 J/m², with a bare work function of 4.13 eV for Co₂FeSi and Si–Se nearest across (its joined cell's furthest atom, of Fe, moved 0.19 Å)"], "bonding": "shortest distance across 2.26 Å (Co–Se, the film's atom first); contacts within 1.17 times their covalent radii and 0.7 Å of both atoms' shortest: Co–Se 18.4 per nm² at 2.26–2.65 Å, Fe–Se 1.5 per nm² at 2.86 Å, Co–Zr 6.1 per nm² at 3.07–3.08 Å", "magnetism": ["bulk Co₂FeSi is ferromagnetic, with 1.5 µB on Co and 3.1 µB on Fe and 6.0 µB for each formula unit, which came lowest from 10 collinear starts in VASP's r²SCAN before it was relaxed, by 186 meV for each magnetic atom; longer and non-collinear orders weren't tried, and the real crystal's may differ", "in our DFT code's spheres, which differ from VASP's, its magnetic atoms nearest the interface have 1.2 to 1.4 µB on Co, against 1.6 µB on Co at the bare face; inside the slab they have 3.1 µB on Fe and 1.5 µB on Co", "with spins started as in the bulk, the joined cell has 116.8 µB, and its parts 117.0"], "moments_of_the_structures_atoms_bohr_magnetons": [0.0, -0.0, 0.0, 0.0, 0.0, 0.0, -0.0, 0.0, 0.01, 0.01, 0.01, 0.01, -0.0, 0.0, 0.0, 0.0, 0.0, 0.0, 0.0, 0.01, 0.0, 0.0, -0.02, 0.05, -0.0, -0.0, 0.0, 0.0, 0.0, 0.0, 0.0, 0.0, 0.0, 0.0, -0.02, 0.01, -0.0, -0.0, 0.0, 0.0, 0.0, 0.0, 0.0, 0.0, 0.01, 0.0, -0.02, 0.01, -0.0, -0.0, 0.0, 0.0, 0.0, 0.0, 0.0, 0.0, 0.0, 0.01, -0.02, 0.01, 3.27, 0.02, 1.59, 1.59, 3.06, -0.01, 1.52, 1.52, 3.1, -0.01, 1.5, 1.5, 3.05, -0.01, 1.4, 1.41, 2.99, -0.04, 1.43, 1.25, 3.27, 0.02, 1.59, 1.59, 3.06, -0.01, 1.52, 1.52, 3.09, -0.01, 1.5, 1.5, 3.06, -0.01, 1.4, 1.4, 2.91, -0.04, 1.28, 1.29, 3.26, 0.02, 1.59, 1.59, 3.06, -0.01, 1.52, 1.52, 3.1, -0.01, 1.5, 1.5, 3.05, -0.01, 1.41, 1.41, 3.0, -0.04, 1.45, 1.44, 3.27, 0.02, 1.59, 1.59, 3.06, -0.01, 1.52, 1.52, 3.1, -0.01, 1.5, 1.5, 3.06, -0.01, 1.41, 1.4, 2.99, -0.04, 1.26, 1.44], "structure": {"cell_A": [[3.61, 7.219, 0.0], [-7.219, 3.61, 0.0], [0.0, 0.0, 43.2]], "symbols": "Se Zr Si Si Zr Se Se Zr Si Si Zr Se Se Zr Si Si Zr Se Se Zr Si Si Zr Se Se Zr Si Si Zr Se Se Zr Si Si Zr Se Se Zr Si Si Zr Se Se Zr Si Si Zr Se Se Zr Si Si Zr Se Se Zr Si Si Zr Se Fe Si Co Co Fe Si Co Co Fe Si Co Co Fe Si Co Co Fe Si Co Co Fe Si Co Co Fe Si Co Co Fe Si Co Co Fe Si Co Co Fe Si Co Co Fe Si Co Co Fe Si Co Co Fe Si Co Co Fe Si Co Co Fe Si Co Co Fe Si Co Co Fe Si Co Co Fe Si Co Co Fe Si Co Co Fe Si Co Co", "substrate_atoms": 60, "positions_from_the_learned_potential_A": [[-1.81, 3.61, 6.97], [-3.61, 5.42, 8.1], [-3.61, 3.61, 10.25], [-1.81, 5.41, 10.25], [-1.8, 3.61, 12.4], [-3.61, 5.41, 13.43], [-1.8, 3.61, 15.59], [-3.61, 5.41, 16.63], [-3.61, 3.61, 18.77], [-1.81, 5.41, 18.77], [-1.82, 3.62, 20.92], [-3.67, 5.43, 21.99], [-1.81, 7.22, 6.97], [-3.61, 9.03, 8.1], [-3.61, 7.22, 10.25], [-1.81, 9.02, 10.25], [-1.8, 7.22, 12.4], [-3.61, 9.02, 13.43], [-1.8, 7.22, 15.59], [-3.61, 9.02, 16.63], [-3.61, 7.22, 18.77], [-1.81, 9.02, 18.78], [-1.83, 7.21, 20.91], [-3.57, 9.07, 22.17], [-5.42, 3.61, 6.97], [-0.0, 1.81, 8.1], [3.61, 7.22, 10.25], [-5.42, 5.41, 10.25], [-5.41, 3.61, 12.4], [-0.0, 1.8, 13.43], [-5.41, 3.61, 15.59], [-0.0, 1.8, 16.63], [-3.6, 10.82, 18.76], [-5.41, 5.41, 18.76], [-5.4, 3.6, 20.9], [0.02, 1.8, 21.79], [1.8, 3.61, 6.97], [-0.0, 5.42, 8.1], [-0.0, 3.61, 10.25], [1.8, 5.41, 10.25], [1.8, 3.61, 12.4], [-0.0, 5.41, 13.43], [1.8, 3.61, 15.59], [-0.0, 5.41, 16.63], [-0.01, 3.61, 18.77], [1.81, 5.42, 18.76], [-5.41, 7.23, 20.89], [0.02, 5.44, 21.87], [1.8, 7.22, 6.97], [-3.61, 1.81, 8.1], [-0.0, 7.22, 10.25], [-1.81, 1.8, 10.25], [1.8, 7.22, 12.4], [-3.61, 1.8, 13.43], [1.8, 7.22, 15.59], [-3.61, 1.8, 16.63], [-0.01, 7.22, 18.76], [-1.81, 1.81, 18.77], [1.82, 7.22, 20.88], [-0.0, 8.95, 21.92], [0.15, 6.84, 36.23], [-2.55, 5.94, 36.23], [1.96, 5.94, 34.86], [-0.75, 5.04, 34.86], [-2.55, 5.94, 33.5], [0.15, 6.84, 33.5], [-0.75, 5.04, 32.14], [-1.65, 7.74, 32.14], [0.15, 6.84, 30.77], [-2.55, 5.94, 30.77], [-1.65, 7.74, 29.41], [-0.75, 5.04, 29.41], [-2.55, 5.94, 28.05], [0.15, 6.84, 28.05], [-0.75, 5.04, 26.68], [-1.65, 7.74, 26.68], [0.15, 6.84, 25.32], [-2.55, 5.94, 25.32], [-1.65, 7.74, 23.95], [-0.75, 5.04, 23.95], [-1.65, 3.23, 36.23], [-4.36, 2.33, 36.23], [0.15, 2.33, 34.86], [-2.55, 1.43, 34.86], [-4.36, 2.33, 33.5], [-1.65, 3.23, 33.5], [-2.55, 1.43, 32.14], [-3.46, 4.13, 32.14], [-1.65, 3.23, 30.77], [-4.36, 2.33, 30.77], [-3.46, 4.13, 29.41], [-2.55, 1.43, 29.41], [-4.36, 2.33, 28.05], [-1.65, 3.23, 28.05], [-2.55, 1.43, 26.68], [-3.46, 4.13, 26.68], [-1.65, 3.23, 25.32], [-4.36, 2.33, 25.32], [-3.46, 4.13, 23.95], [-2.55, 1.43, 23.95], [-3.46, 8.65, 36.23], [1.06, 4.13, 36.23], [-1.65, 7.74, 34.86], [-4.36, 6.84, 34.86], [1.06, 4.13, 33.5], [-3.46, 8.65, 33.5], [-4.36, 6.84, 32.14], [1.96, 5.94, 32.14], [-3.46, 8.65, 30.77], [1.06, 4.13, 30.77], [1.96, 5.94, 29.41], [-4.36, 6.84, 29.41], [1.06, 4.13, 28.05], [-3.46, 8.65, 28.05], [-4.36, 6.84, 26.68], [1.96, 5.94, 26.68], [-3.46, 8.65, 25.32], [1.06, 4.13, 25.32], [1.96, 5.94, 23.95], [-4.36, 6.84, 23.95], [-5.26, 5.04, 36.23], [-0.75, 0.52, 36.23], [-3.46, 4.13, 34.86], [-6.16, 3.23, 34.86], [-0.75, 0.52, 33.5], [-5.26, 5.04, 33.5], [-6.16, 3.23, 32.14], [0.15, 2.33, 32.14], [-5.26, 5.04, 30.77], [-0.75, 0.52, 30.77], [0.15, 2.33, 29.41], [-6.16, 3.23, 29.41], [-0.75, 0.52, 28.05], [-5.26, 5.04, 28.05], [-6.16, 3.23, 26.68], [0.15, 2.33, 26.68], [-5.26, 5.04, 25.32], [-0.75, 0.52, 25.32], [0.15, 2.33, 23.95], [-6.16, 3.23, 23.95]], "relaxed_positions_A": [[-1.81, 3.61, 6.97], [-3.61, 5.42, 8.1], [-3.61, 3.61, 10.25], [-1.81, 5.41, 10.25], [-1.8, 3.61, 12.4], [-3.61, 5.41, 13.43], [-1.8, 3.61, 15.59], [-3.61, 5.41, 16.63], [-3.59, 3.62, 18.79], [-1.8, 5.4, 18.79], [-1.8, 3.61, 20.99], [-3.67, 5.49, 21.94], [-1.81, 7.22, 6.97], [-3.61, 9.03, 8.1], [-3.61, 7.22, 10.25], [-1.81, 9.02, 10.25], [-1.8, 7.22, 12.4], [-3.61, 9.02, 13.43], [-1.8, 7.22, 15.59], [-3.61, 9.02, 16.63], [-3.61, 7.23, 18.78], [-1.82, 9.02, 18.78], [-1.79, 7.2, 20.9], [-3.6, 9.02, 22.28], [-5.42, 3.61, 6.97], [-0.0, 1.81, 8.1], [3.61, 7.22, 10.25], [-5.42, 5.41, 10.25], [-5.41, 3.61, 12.4], [0.0, 1.8, 13.43], [-5.41, 3.61, 15.59], [0.0, 1.8, 16.63], [-3.61, 10.82, 18.78], [-5.41, 5.42, 18.77], [-5.39, 3.62, 20.9], [0.07, 1.73, 21.93], [1.8, 3.61, 6.97], [-0.0, 5.42, 8.1], [-0.0, 3.61, 10.25], [1.8, 5.41, 10.25], [1.8, 3.61, 12.4], [0.0, 5.41, 13.43], [1.8, 3.61, 15.59], [0.0, 5.41, 16.63], [-0.02, 3.61, 18.79], [1.82, 5.42, 18.78], [-5.44, 7.21, 20.9], [0.08, 5.48, 21.93], [1.8, 7.22, 6.97], [-3.61, 1.81, 8.1], [-0.0, 7.22, 10.25], [-1.81, 1.8, 10.25], [1.8, 7.22, 12.4], [-3.61, 1.8, 13.43], [1.8, 7.22, 15.59], [-3.61, 1.8, 16.63], [0.0, 7.22, 18.77], [-1.81, 1.82, 18.79], [1.79, 7.25, 20.9], [-0.08, 8.96, 21.94], [0.02, 7.21, 36.1], [-2.68, 6.31, 36.1], [1.83, 6.31, 34.73], [-0.88, 5.4, 34.73], [-2.68, 6.31, 33.37], [0.02, 7.21, 33.37], [-0.88, 5.4, 32.01], [-1.78, 8.11, 32.01], [0.02, 7.21, 30.64], [-2.68, 6.31, 30.64], [-1.78, 8.11, 29.28], [-0.88, 5.4, 29.28], [-2.68, 6.31, 27.9], [0.02, 7.21, 27.9], [-0.86, 5.42, 26.59], [-1.78, 8.13, 26.54], [0.02, 7.22, 25.13], [-2.64, 6.33, 25.16], [-1.75, 8.19, 23.81], [-0.89, 5.37, 23.98], [-1.78, 3.6, 36.1], [-4.49, 2.7, 36.1], [0.02, 2.7, 34.73], [-2.68, 1.8, 34.73], [-4.49, 2.7, 33.37], [-1.78, 3.6, 33.37], [-2.68, 1.8, 32.01], [-3.59, 4.5, 32.01], [-1.78, 3.6, 30.64], [-4.49, 2.7, 30.64], [-3.59, 4.5, 29.28], [-2.68, 1.8, 29.28], [-4.49, 2.7, 27.89], [-1.78, 3.6, 27.89], [-2.7, 1.78, 26.58], [-3.6, 4.52, 26.59], [-1.78, 3.61, 25.22], [-4.51, 2.74, 25.16], [-3.54, 4.48, 23.96], [-2.65, 1.84, 23.95], [-3.59, 9.01, 36.1], [0.93, 4.5, 36.1], [-1.78, 8.11, 34.73], [-4.49, 7.21, 34.73], [0.93, 4.5, 33.37], [-3.59, 9.01, 33.37], [-4.49, 7.21, 32.01], [1.83, 6.31, 32.01], [-3.59, 9.01, 30.64], [0.93, 4.5, 30.64], [1.83, 6.31, 29.28], [-4.49, 7.21, 29.28], [0.93, 4.5, 27.9], [-3.59, 9.01, 27.89], [-4.48, 7.2, 26.55], [1.82, 6.29, 26.55], [-3.6, 9.01, 25.14], [0.95, 4.45, 25.17], [1.77, 6.22, 23.8], [-4.42, 7.16, 23.81], [-5.39, 5.4, 36.1], [-0.88, 0.89, 36.1], [-3.59, 4.5, 34.73], [-6.29, 3.6, 34.73], [-0.88, 0.89, 33.37], [-5.39, 5.4, 33.37], [-6.29, 3.6, 32.01], [0.02, 2.7, 32.01], [-5.39, 5.4, 30.64], [-0.88, 0.89, 30.64], [0.02, 2.7, 29.28], [-6.29, 3.6, 29.28], [-0.88, 0.89, 27.9], [-5.39, 5.4, 27.9], [-6.31, 3.6, 26.54], [0.04, 2.68, 26.58], [-5.39, 5.4, 25.13], [-0.92, 0.86, 25.17], [-0.03, 2.71, 23.97], [-6.37, 3.64, 23.81]], "largest_force_eV_per_A": 0.065}, "notes_on_the_results": {"warnings": ["ZrSiSe has few states at its Fermi level, which its faces, strain or doping can therefore move, and it's calculated without spin–orbit coupling."]}, "run_times": ["structure search with the learned potential PET-MAD and D3 (140 atoms): 115 s on 16 vCPUs (AMD EPYC).", "r²SCAN+rVV10 relaxation of a slab in our DFT code, 7 runs (60 to 140 atoms): 24 to 4,571 s each on 16 vCPUs (Intel Xeon).", "r²SCAN+rVV10 single point of a slab in our DFT code, 2 runs (140 atoms): 348 to 4,099 s each on 60 vCPUs (AMD EPYC, Intel Xeon).", "r²SCAN+rVV10 single point of a slab in our DFT code, 3 runs (60 to 80 atoms): 93 to 2,194 s each on 16 vCPUs (Intel Xeon)."]}